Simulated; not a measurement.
{"formula": "C8H2O4Br4", "space_group": "C2/m", "property": "refractive index and optical absorption", "method": {"name": "r²SCAN+rVV10 by independent particles, moved to HSE06's gap, without excitons, local fields, phonons or spin–orbit coupling", "program": "dft", "known_error": "In our tests on three crystals of molecules or rare-gas atoms the refractive index was 6 to 9% too high, partly because their relaxed cells are denser than the measured ones."}, "notes": ["Local fields, which are strong in a molecule or a molecular ion, would lower the index most along its bonds, and can halve the birefringence, though they hardly changed a carbonate's.", "The onsets rest on HSE06's gap, which is too narrow in such crystals, and leave out excitons, which lower a real edge and so take back much of that error, or reverse it. In our two tests, that gap lay 0.3 and 0.4 eV above the measured edge of absorption.", "Coordinates of k are in the reciprocal axes of the conventional cell.", "The remaining notes are on the crystal's structure and ground state.", "In a crystal of molecules, the gap in r²SCAN+rVV10 was typically 35 to 45% narrower than by G₀W₀ in our tests."], "caution": "The crystal's structure or ground state is in some doubt; see the notes after the results.", "values": {"refractive_index_at_long_wavelengths": 1.81, "electronic_permittivity": 3.27, "refractive_index_at_589_nm": 1.86, "refractive_index_at_589_nm_by_polarisation": {"at 39° from a": 1.64, "at 49° from c": 1.92, "along b": 2.0}, "birefringence_at_long_wavelengths": 0.31, "birefringence_at_589_nm": 0.358, "abbe_number": 22, "onset_of_direct_absorption_at_1_per_μm_eV": 4.54, "onset_above_band_gap_eV": 0.14, "onset_of_direct_absorption_at_10_per_μm_eV": 4.58, "direct_absorption_at_589_nm_per_μm": 0, "efficiency_of_an_ideal_solar_cell_0.5_μm_thick_by_direct_absorption_percent": 0.0}, "structure": {"cell": {"a": 8.073, "b": 11.233, "c": 6.554, "beta": 100.17}, "sites": [["C", "4i", 0.1306, 0, 0.1692], ["C", "4i", 0.2904, 0, 0.3258], ["C", "8j", 0.0643, 0.1077, 0.0863], ["H", "4i", 0.3925, 0, 0.6076], ["O", "4i", 0.275, 0, 0.5212], ["O", "4i", 0.4237, 0, 0.2617], ["Br", "8j", 0.1464, 0.2493, 0.2198]], "relaxed_in": "r²SCAN+rVV10", "starting_structure": "a measured one from the Crystallography Open Database"}, "ground_state": {"method": "r²SCAN+rVV10", "program": "dft", "energy_above_hull_meV_per_atom": 213, "magnetic_order": "none"}, "notes_on_the_results": {"notes": ["Every transition is moved up by 0.79 eV, which makes the least direct gap 4.54 eV, as in HSE06. The band gap in HSE06 is 4.40 eV, and without phonons nothing is absorbed between the two.", "The transition across r²SCAN+rVV10's least direct gap, at the zone-boundary point k = (0, 1, 0), is forbidden or nearly so: its Kane energy 2|p|²/m is under 0.01 eV. The first transition at that point whose mean Kane energy is 1 eV or more lies 0.38 eV higher. But absorption is strong just above that gap, so the transition across the least direct gap doesn't describe the edge.", "Some polarisation reaches 1 per μm at 4.54 eV, and at 4.68 eV all of them do, a spread of 0.15 eV. The first polarisation lies at 41° from c and the last at 38° from a, 83° apart.", "Up to 12 eV, the mean ε₂, smoothed by 0.1 eV, has 5 peaks, of which the lowest in energy and the most prominent are 4.2 at 4.8 eV, 1.8 at 6.3 eV, 2.2 at 7.4 eV and 5.6 at 9.9 eV.", "The remaining notes are on the crystal's structure and ground state.", "The crystal's relaxation moved far from the starting structure.", "Its cell's b ends 9% longer than in the measured structure from which it began, which is beyond the usual error."]}, "run_times": {"this_property": ["HSE06 single point with band energies (18 atoms, 3×3×3 k-mesh, bands at 6 k-points): 13 s on 16 vCPUs (AMD EPYC).", "r²SCAN+rVV10 single point with independent-particle optics (18 atoms, 64 k-points, 103 bands, k·p interpolation between the k-points): 59 s on 4 vCPUs (AMD EPYC).", "r²SCAN+rVV10 single point with independent-particle optics (18 atoms, 64 k-points, 1 k-point for the optics, 34 empty bands): 28 s on 4 vCPUs (AMD EPYC).", "Together these used 9.3 vCPU-minutes."]}}